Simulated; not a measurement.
{"formula": "CaAuAl", "space_group": "Pnma", "property": "plasma frequency and Fermi velocity", "method": {"name": "r²SCAN", "program": "The DFT code and BoltzTraP2 26.3.1", "known_error": "In our tests on 28 metals, its plasma frequencies missed the measured ones by 13% in the median and were mostly too high, most of all in the magnets Fe and FeSn, at 1.7 and 2.6 times the measured."}, "notes": ["BoltzTraP2 interpolated the bands from 360 irreducible k-points. The sums over the Fermi surface are at 300 K, without spin–orbit coupling. The plasma frequency is Drude's, unscreened. All electrons are taken to have one mean free path λ, which isn't calculated. Correlations that make electrons heavier are left out."], "values": {"plasma_frequency_eV": 3.98, "rms_fermi_velocity_1e5_m_per_s": 6.23, "resistivity_times_mean_free_path_1e-16_ohm_m2": 20.6, "lowest_plasma_frequency_eV": 3.32, "highest_plasma_frequency_eV": 4.45, "resistivity_times_mean_free_path_along_best_axis_1e-16_ohm_m2": 16.6, "resistivity_times_mean_free_path_along_worst_axis_1e-16_ohm_m2": 28.1}, "structure": {"cell": {"a": 7.288, "b": 4.511, "c": 7.755}, "sites": [["Ca", "4c", 0.0162, 0.25, 0.1808], ["Au", "4c", 0.291, 0.25, 0.884], ["Al", "4c", 0.1513, 0.25, 0.5663]], "relaxed_in": "r²SCAN", "starting_structure": "a calculated one from the Materials Project"}, "ground_state": {"method": "r²SCAN", "program": "dft", "energy_above_hull_meV_per_atom": 0, "magnetic_order": "none"}, "notes_on_the_results": {"notes": ["The plasma frequency is 4.45 eV along b, 4.08 along c and 3.32 along a, with a root mean square of 3.98.", "The resistivity times λ is 16.6 × 10⁻¹⁶ Ω m² along b, 20.0 along c and 28.1 along a, with a harmonic mean of 20.6."]}, "run_times": {"this_property": ["r²SCAN single point with band energies, 5 runs (12 atoms, 200 k-points): from 6 s (bands at 63 k-points) to 37 s (bands at 320 k-points) on 16 vCPUs, summing to 96 s.", "BoltzTraP2, band interpolation and Boltzmann transport, 3 runs (12 atoms, 8 bands): from 5 s (63 irreducible k-points) to 7 s (360 irreducible k-points) on 4 vCPUs (AMD EPYC), summing to 17 s.", "Together these used 27 vCPU-minutes."]}}